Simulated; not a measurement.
{"formula": "C15H18N2O3", "space_group": "P2_1", "property": "Bader charges", "method": {"name": "r²SCAN+rVV10, with Bader's analysis of the density", "program": "our DFT code", "known_error": "In our tests on over 100 crystals, our DFT code's and VASP's mean charges of an element differed by 0.01 e in the median, and by about 0.3 e at most, in perchlorates, where our DFT code's match a calculation with all the electrons."}, "notes": ["Sites are numbered by element in the order of the structure's list, and are given only where an element's atoms differ by 0.05 e or more.", "A Bader charge is not an oxidation state: in a salt it's usually smaller, and in an alloy it also counts how the atoms share the space.", "Our own script averages the atoms' charges, and gives any maximum of the density on a bond between two like atoms of a non-metal or metalloid to those atoms.", "The remaining notes are on the crystal's structure and ground state.", "In a crystal of molecules, the gap in r²SCAN+rVV10 was typically 35 to 45% narrower than by G₀W₀ in our tests."], "values": {"mean_charges_e": {"C": 0.28, "H": 0.13, "O": -1.26, "N": -1.33}, "charges_of_unlike_sites_e": {"C1": -0.04, "C2": 0.4, "C3": 0.07, "C4": -0.03, "C5": 0.38, "C6": -0.05, "C7": -0.04, "C8": -0.02, "C9": -0.03, "C10": 1.52, "C11": 1.69, "C12": 0.39, "C13": 0.01, "C14": -0.04, "C15": -0.04, "H1": 0.02, "H2": 0.0, "H3": 0.03, "H4": 0.08, "H5": 0.05, "H6": 0.45, "H7": 0.52, "H8": 0.01, "H9": 0.02, "H10": 0.02, "H11": 0.06, "H12": 0.06, "H13": 0.03, "H14": 0.03, "H15": 0.09, "H16": 0.09, "H17": 0.67, "H18": 0.06, "N1": -1.37, "N2": -1.3}, "mean_basin_volumes_Å3": {"C": 9.3, "H": 6.1, "O": 17.6, "N": 13.5}}, "structure": {"cell": {"a": 7.046, "b": 10.627, "c": 9.408, "beta": 106.37}, "sites": [["C", "2a", -0.001, 0, 0.4685], ["C", "2a", 0.0369, 0.4194, 0.6564], ["C", "2a", 0.0886, 0.2945, 0.1035], ["C", "2a", 0.0935, 0.1865, 0.211], ["C", "2a", 0.1151, 0.8598, 0.9423], ["C", "2a", 0.1557, 0.5728, 0.5094], ["C", "2a", 0.2234, 0.4097, 0.7582], ["C", "2a", 0.2054, 0.9912, 0.545], ["C", "2a", 0.2527, 0.3892, 0.1675], ["C", "2a", 0.2668, 0.0201, 0.8224], ["C", "2a", 0.2725, 0.7666, 0.0249], ["C", "2a", 0.2844, 0.9075, 0.4656], ["C", "2a", 0.3091, 0.0627, 0.6807], ["C", "2a", 0.3397, 0.5654, 0.6122], ["C", "2a", 0.3734, 0.4843, 0.7348], ["H", "2a", 0.0324, 0.6229, 0.8278], ["H", "2a", 0.0937, 0.2201, 0.321], ["H", "2a", 0.1084, 0.2543, 1.0017], ["H", "2a", 0.1119, 0.936, 0.02], ["H", "2a", 0.1312, 0.6351, 0.4148], ["H", "2a", 0.1269, 0.8673, 0.7189], ["H", "2a", 0.1658, 0.8062, 0.2661], ["H", "2a", 0.2333, 0.4325, 0.268], ["H", "2a", 0.2553, 0.4648, 0.0893], ["H", "2a", 0.2282, 0.1313, 0.2249], ["H", "2a", 0.2506, 0.3481, 0.8537], ["H", "2a", 0.2697, 0.1628, 0.669], ["H", "2a", 0.396, 0.3419, 0.1957], ["H", "2a", 0.4607, 0.6222, 0.5976], ["H", "2a", 0.4356, 0.8769, 0.4846], ["H", "2a", 0.4697, 0.0602, 0.7016], ["H", "2a", 0.5107, 0.6786, 0.0165], ["H", "2a", 0.5185, 0.4816, 0.8142], ["O", "2a", 0.2626, 0.7165, 0.1399], ["O", "2a", 0.3261, 0.0806, 0.9399], ["O", "2a", 0.4113, 0.7445, 0.9611], ["N", "2a", 0.1401, 0.8647, 0.345], ["N", "2a", 0.161, 0.9152, 0.8158]], "relaxed_in": "r²SCAN+rVV10", "starting_structure": "a measured one from the Crystallography Open Database"}, "ground_state": {"method": "r²SCAN+rVV10", "program": "our DFT code", "energy_above_hull_meV_per_atom": 131, "magnetic_order": "none"}, "notes_on_the_results": {"notes": ["The basins leave out 3% of the cell, where the density is under 0.001 electrons per bohr³.", "The remaining notes are on the crystal's structure and ground state.", "Its volume ends 6% smaller than in the measured structure from which it began. The calculation leaves out thermal and zero-point expansion."]}, "run_times": {"this_property": ["Our DFT code, r²SCAN+rVV10 single point with Bader charges (76 atoms, 60 k-points): 53 s on 16 vCPUs (Intel Xeon)."]}}